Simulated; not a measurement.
{"fragment": "CH3CHC", "formula": "C3H4", "face": "Mo(110)", "about": "Part of a network of reactions for the thermal atomic layer deposition of Mo on itself. The slab was cut from the crystal at rev-vdW-DF2's lattice (a = 3.149 Å), and is 6.7 Å thick, with its lowest 50% of atoms held. In rev-vdW-DF2's tests of this slab with Cl, CO and an adatom, a finer k-mesh than the energies' moved an energy of adsorption by up to 0.03 eV (1.5%), a wider cell (where the site was the same) by 0.02 eV (0.8%), and more held layers by 0.02 eV (0.9%), where the percentages are of those energies' mean size. ", "method": "Plane-wave PAW DFT. rev-vdW-DF2 made the structures and vibrations, from starts that learned potentials proposed, and r²SCAN+rVV10, optB88-vdW and RPBE are single points on those structures. optB88-vdW is close kin to rev-vdW-DF2, so their agreement shows little, and RPBE has no dispersion, so it binds large fragments too weakly. A star marks what is adsorbed. Each fragment is alone in its cell on a clean face, where a film that grows is crowded and rough. Energies are electronic, with no zero-point energy unless they say so. The slab is Mo64, with its lowest 32 atoms held, in a cell of 1.12 nm² by 25 Å, with a dipole correction. Its k-mesh is 2×2 shifted for structures and 3×3 for energies, which are extrapolated from a Gaussian smearing of 0.2 eV. Each energy had a search for lower electronic states. rev-vdW-DF2's also tested for a magnet, and the other methods have spin only where it found one. Free molecules and solids were relaxed in rev-vdW-DF2 too, in cells and meshes of their own, and each method has one cutoff for them and the slab. Atoms count as bonded within 1.22 times the sum of their covalent radii plus 0.1 Å, and hollows of different stacking aren't told apart. Wavenumbers are with the slab held still, so by the reduced mass the stretch of a bond to one of its atoms is too low, by up to about half where that atom is much the lighter.", "search": "The learned potential PET-MAD relaxed 112 starts, which were made by docking it at random sites. It then tried 64 changes to the lowest. Another learned potential relaxed 144 more starts. DFT relaxed 5 of the proposed structures.", "known_errors": ["Against 9 binding energies of H, O and small molecules on Ru, Rh and Ir, derived from measurements, the mean absolute error was 0.33 eV (29% of the mean size) in rev-vdW-DF2, 0.49 (43%) in r²SCAN+rVV10, 0.33 (29%) in optB88-vdW and 0.29 (25%) in RPBE. In rev-vdW-DF2, all of them were too strong. RPBE's error is mostly that of NH₃ and two alkanes, which it binds too weakly or not at all. In rev-vdW-DF2, 7 differences between them of over 0.2 eV (0.61 on average) were 25% off, and 100% had the right sign. So rev-vdW-DF2 missed our pass mark (0.2 eV and 25%, with differences under 50% off and 85% right in sign). Trends between faces are barely tested. No measured case had a halogen, a precursor or a large ligand, or was on Mo or a compound.", "A random 75 early fragments were searched again, about three times as hard and from another seed. In rev-vdW-DF2 that found a state over 0.1 eV lower (3% of a mean formation energy) in 6 of them, by at most 0.8 eV. The larger ones among them had had about 50 to 65 starts on PET-MAD, where later ones have 112."], "formation_energy_eV": {"reaction": "3 CH4(g) → CH3CHC* + 4 H2(g)", "rev-vdW-DF2": 1.76, "r²SCAN+rVV10": 1.96, "optB88-vdW": 1.8, "RPBE": 2.77, "range": "1.01 eV, 49% of their mean size (0.20 eV without RPBE)", "signs": "agree"}, "in_rev-vdW-DF2": {"bonded": "C to 3 Mo; C to 2 Mo; H to 1 Mo", "bonds_to_the_slab_Å": {"C1–Mo(s)": [2.11, 2.12, 2.16], "C2–Mo(s)": [2.29, 2.55], "H3–Mo(s)": [2.09]}, "own_bonds_Å": {"C1–C2": 1.43, "C2–H3": 1.15, "C2–C4": 1.52, "C4–H5": 1.1, "C4–H6": 1.1, "C4–H7": 1.1}, "bader_charge_e": -1.07, "bader_charges_e": {"C1": -0.84, "C2": -0.24, "H3": -0.06, "C4": 0.04, "H5": 0.01, "H6": 0.01, "H7": 0.01}, "work_function_eV": {"clean": 4.84, "with_it": 4.57}, "d_band_centre_of_the_bonded_atoms_when_clean_eV": -0.21, "largest_move_of_a_slab_atom_Å": 0.13, "wavenumbers_cm-1": "87 117 182 219 274 330 463 555 809 920 999 1015 1182 1326 1348 1416 1428 2415 2915 2983 3015", "poses_and_their_eV_above_it_on_the_structures_mesh": [["C to 3 Mo; C to 2 Mo; H to 1 Mo", 0.0], ["C to 3 Mo; C to 1 Mo", 0.01]], "structure_Å": "C1 0.00 0.00 1.30; C2 1.26 -0.15 1.96; H3 1.64 -1.23 2.06; C4 1.68 0.61 3.21; H5 1.21 0.16 4.11; H6 2.77 0.59 3.34; H7 1.35 1.66 3.15; Mo(s) 1.37 1.06 0.02; Mo(s) -0.53 -1.57 0.00; Mo(s) -1.39 1.07 0.12; Mo(s) 2.33 -1.52 0.10"}, "doubts": ["Some of these results are doubtful; see the notes after them."], "notes_on_the_results": {"doubts": ["In DFT 1 of its 5 starts didn't stay whole, and the lowest of those became CH3CC* + H*, so this minimum may be a high and short-lived one, whose energy is no guide to how strongly the face binds it."]}, "run_times": ["a search for a fragment's poses with the learned potential PET-MAD (71 atoms): 197 s on 16 vCPUs (AMD EPYC).", "relaxations with a learned potential, and not DFT (71 atoms): 19 s on one shared H100.", "rev-vdW-DF2 relaxation of a slab, 6 runs (64 to 71 atoms): 29 to 217 s each on 16 vCPUs (AMD EPYC).", "rev-vdW-DF2 single point on a slab, with a search for lower electronic states, 4 runs (64 to 71 atoms): 20 to 310 s each on 16 vCPUs (AMD EPYC).", "r²SCAN+rVV10 single point on a slab, with a search for lower electronic states, 2 runs (64 to 71 atoms): 166 to 186 s each on 16 vCPUs (AMD EPYC).", "optB88-vdW single point on a slab, with a search for lower electronic states, 2 runs (64 to 71 atoms): 41 to 62 s each on 16 vCPUs (AMD EPYC).", "RPBE single point on a slab, with a search for lower electronic states, 2 runs (64 to 71 atoms): 45 to 46 s each on 16 vCPUs (AMD EPYC).", "rev-vdW-DF2 force constants of an adsorbate by finite differences in the DFT code, 2 runs (71 atoms): 281 to 520 s each on 16 vCPUs (AMD EPYC)."]}